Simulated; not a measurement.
{"formula": "Ba2Ni(PO4)2", "space_group": "P2_1/c", "property": "relaxed structure and formation energy", "method": {"name": "r²SCAN+U (U = 2.4 eV on Ni)", "program": "dft", "known_error": "On oxides and halides with a U in our tests, it missed measured formation enthalpies by 0.03 eV per atom and volumes by 1% on average. Its competing phases and elements may have used any of our builds. Put on one zero, their energies agreed within 0.13 meV per atom in nine of ten, but about one magnetic run in fifty ended in another state."}, "notes": ["A learned potential took the relaxation's first steps, and DFT finished it. No distortion of lower symmetry was looked for, except any that an order of spins or orbitals brings, so the crystal may be unstable against one.", "The hull is built from a list of measured and predicted phases of these elements, in the same method. Most of those were relaxed by a learned potential and then loosely by DFT, which in a few left the potential's cell as it was.", "The energies of the metals with a U, and of O₂, F₂ and Cl₂, each have a shift that is fitted to measured formation enthalpies.", "A label such as Ba1 counts that element's sites, in the structure's order.", "The formation energy is relative to bcc Ba, Ni's fitted energy, black P (measured enthalpies usually start from red P or else from white P, which lies higher) and O₂'s fitted energy.", "Our list of phases has no other structure of this formula, so none was compared.", "Its gap is called direct or indirect in the zone of the magnetic cell, which is twice as large as the crystal's primitive cell and folds its bands.", "In our tests on oxides of divalent Mn or Ni, the gap in r²SCAN with a U was mostly too narrow, by up to 1.8 eV.", "r²SCAN+U can choose the wrong magnetic order, or give one to a crystal that really has none."], "values": {"formation_energy_eV_per_atom": -2.828, "energy_above_hull_meV_per_atom": 19, "band_gap_eV": 4.29, "gap_is_direct": true, "least_direct_gap_eV": 4.29, "density_g_per_cm3": 4.59, "volume_Å3_per_atom": 14.56, "magnetic_order": "antiferromagnetic", "kind_of_order_is_decided_in_this_method": true, "net_moment_μB_per_formula_unit": 0.0, "dimensions_of_bonding": 3, "is_polar": false, "nearest_neighbours_Å": {"P–O": 1.52, "Ni–O": 2.05, "Ba–O": 2.62}, "neighbours": {"Ba1": "7 O at 2.69 to 2.89 Å [3 more O at 3.48 to 3.56 Å]", "Ba2": "8 O at 2.62 to 3.08 Å [1 more O at 3.40 Å]", "Ni": "6 O at 2.05 to 2.26 Å [NiO₆ octahedron, uneven bonds, angles 69 to 108°]", "P1 and P2": "4 O at 1.52 to 1.56 Å", "O1, O4 and O7": "1 P at 1.55 Å, 1 Ni at 2.07 to 2.26 Å (P–O–Ni 89 to 120°) and 2 Ba at 2.62 to 2.99 Å", "O2 and O8": "1 P at 1.52 to 1.55 Å, 1 Ni at 2.05 to 2.06 Å (P–O–Ni 142 to 152°) and 1 Ba at 2.72 to 2.87 Å", "O3": "1 P at 1.55 Å and 2 Ba at 2.69 and 2.71 Å", "O5": "1 P at 1.54 Å and 3 Ba (1 at 2.79, 1 at 2.85 and 1 at 2.89 Å)", "O6": "1 P at 1.56 Å, 1 Ni at 2.07 Å (P–O–Ni 136°) and 2 Ba at 2.69 and 3.08 Å"}, "shortest_distances_of_other_pairs_Å": {"Ba–Ni": 3.64}, "lowest_mixture_of_other_formulas": [{"formula": "Ba3(PO4)2", "space_group": "R-3m", "share_of_atoms": 0.5, "formation_energy_eV_per_atom": -3.242, "structure_is_from": "the Materials Project"}, {"formula": "BaNi2(PO4)2", "space_group": "R-3", "share_of_atoms": 0.5, "formation_energy_eV_per_atom": -2.451, "structure_is_from": "the Materials Project"}], "energy_above_that_mixture_meV_per_atom": 19}, "measured": ["Measured at an unlisted temperature: a = 5.312 Å, b = 8.789 Å, c = 16.859 Å and β = 107.64° (European Journal of Solid State Inorganic Chemistry 31, 61, 1994; COD 1004106). The relaxed volume is 1.0% larger. In the measured cell, the relaxed fractional coordinates put every atom within 0.05 Å of its measured place.", "Measured: volume 14.42 Å³/atom (diffraction)."], "structure": {"cell": {"a": 5.325, "b": 8.826, "c": 16.908, "beta": 107.63}, "sites": [["Ba", "4e", 0.029, 0.1536, 0.2699], ["Ba", "4e", 0.1786, 0.7044, 0.981], ["Ni", "4e", 0.4081, 0.0105, 0.1335], ["P", "4e", 0.1902, 0.0851, 0.9214], ["P", "4e", 0.4185, 0.113, 0.6665], ["O", "4e", 0.0946, 0.6349, 0.6265], ["O", "4e", 0.2269, 0.0848, 0.0141], ["O", "4e", 0.2433, 0.0291, 0.5892], ["O", "4e", 0.2407, 0.5711, 0.3873], ["O", "4e", 0.2921, 0.6141, 0.8335], ["O", "4e", 0.3095, 0.2233, 0.1666], ["O", "4e", 0.3874, 0.1939, 0.8999], ["O", "4e", 0.3918, 0.0315, 0.7447]], "relaxed_in": "r²SCAN+U (U = 2.4 eV on Ni)", "before_relaxation": {"source": "a measured one from the Crystallography Open Database", "space_group": "P2_1/c", "cell": {"a": 5.312, "b": 8.789, "c": 16.859, "beta": 107.64}, "sites": [["Ba", "4e", 0.0276, 0.1536, 0.2701], ["Ba", "4e", 0.1841, 0.7031, 0.9813], ["Ni", "4e", 0.407, 0.0123, 0.1335], ["P", "4e", 0.1893, 0.0861, 0.9217], ["P", "4e", 0.417, 0.1114, 0.6667], ["O", "4e", 0.0972, 0.6348, 0.6263], ["O", "4e", 0.2259, 0.0847, 0.0148], ["O", "4e", 0.2389, 0.0274, 0.5907], ["O", "4e", 0.2422, 0.5698, 0.3875], ["O", "4e", 0.2946, 0.6122, 0.8345], ["O", "4e", 0.3078, 0.2249, 0.1666], ["O", "4e", 0.384, 0.1968, 0.9003], ["O", "4e", 0.3924, 0.0306, 0.7449]]}}, "notes_on_the_results": {"notes": ["Through its 7 O, Ba1 shares a face with 1 Ba, edges with 1 Ni and 1 P, and corners with 5 Ba, 3 Ni and 5 P. Through its 8 O, Ba2 shares a face with 1 Ba, edges with 1 Ba, 2 Ni and 2 P, and corners with 3 Ba, 1 Ni and 4 P. Through its 6 O, Ni shares edges with 3 Ba and 1 P, and corners with 4 Ba and 4 P. Through its 4 O, P1 shares edges with 2 Ba and 1 Ni, and corners with 3 Ba and 2 Ni. Through its 4 O, P2 shares an edge with 1 Ba, and corners with 6 Ba and 2 Ni.", "The relaxed crystal is itself among the listed phases, one from the Materials Project, and the Materials Project or the COD lists a sample in its space group.", "Occupations of the d shells' natural orbitals, out of 1 for each spin, with U = 2.4 eV on Ni: Ni, majority 1.00 × 5 and minority 1.00 × 3, 0.13, 0.11."]}, "run_times": {"relaxation_and_ground_state": ["The learned potential PET-OMat, first guess at the structure, which DFT may not use (52 atoms): 15 s on 4 vCPUs (AMD EPYC).", "r²SCAN+U single point, 19 runs (spin-polarised): from 12 s (52 atoms, 8 k-points, light settings) to 2.4 min (52 atoms, 64 k-points) on 16 vCPUs (AMD EPYC), summing to 11 min.", "r²SCAN+U single point (52 atoms, 8 k-points, light settings): 23 s on 4 vCPUs (AMD EPYC).", "r²SCAN+U relaxation (52 atoms, 12 k-points, spin-polarised, 5 steps): 34 s on 16 vCPUs (AMD EPYC).", "r²SCAN+U single point with band energies, 2 runs (104 atoms, 32 k-points, spin-polarised): 3.3 min (bands at 22 k-points) and 4.1 min (bands at 42 k-points) on 16 vCPUs (AMD EPYC).", "Together these used 5.1 vCPU-hours."]}}